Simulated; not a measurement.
{"formula": "Sm2Zr2O7", "space_group": "Fd-3m", "property": "orbital make-up of the electronic states", "method": {"name": "r²SCAN, with Löwdin's projections of the states", "program": "our DFT code", "known_error": "In our tests on 61 crystals, our DFT code and VASP agreed within 0.05 eV on a centre and 1 point on a share nine times in ten, but another choice of orbitals often changes a share by 10 to 60% of itself, and typically moves a centre by 0.1 eV, or by 0.3 for an early metal's d and 0.7 for a metal's p."}, "notes": ["Our DFT code projects the states on free atoms' orbitals, made orthogonal by Löwdin's method, and our own script averages over energy, so counts and shares are approximate.", "A shell's centre is the mean energy of the middle 80% of its filled states, over all its element's atoms, and its marks are the means around their 10% and 90% points. Its count includes its share of the bonds, so a formally empty shell has one too.", "What a shell has below the lowest energy that is counted, as in the 2s bands of N, O and F, is left out, so its count can be short.", "Energies are from the valence-band top, and states are counted down to −12 eV. A shell may have gaps between its marks, so its centre is a mean and needn't be a level. Weight in a distant band can pull a mark far out, and the centre too.", "The shares of the highest filled and the lowest empty state are means over any states that are degenerate with them. Those within 0.3 eV can differ, since a flatter band nearby can outweigh that state.", "The rest of the states lies in shells that aren't named, such as most elements' outer s, or in no orbital, as between the atoms. Most metals' empty p shells aren't projected on, so their neighbours' counts and shares take in part of that weight.", "The d shell of Sm is wide enough to take in part of the neighbours' states, so its weight in the filled states can be too high.", "The remaining notes are on the crystal's structure and ground state.", "Sm is calculated as trivalent, with its 4f electrons held in the core, so their moment and levels are left out. Its PAW file is pslibrary's, regenerated with an added f projector that was set by agreement with VASP.", "Sm's empty 4f level may really lie below the conduction band, and narrow the gap.", "The gap in r²SCAN is usually too narrow, unless a real 4f level lies inside it."], "caution": "The crystal's structure or ground state is in some doubt; see the notes after the results.", "structure": {"origin_choice": 2, "cell": {"a": 10.619}, "sites": [["Sm", "16c", 0, 0, 0], ["Zr", "16d", 0.5, 0.5, 0.5], ["O", "8a", 0.125, 0.125, 0.125], ["O", "48f", 0.4133, 0.125, 0.125]], "relaxed_in": "r²SCAN", "starting_structure": "a calculated one from the Materials Project"}, "values": {"filled_shells": {"Sm 5d": {"electrons_per_atom": 1.1, "centre_eV": -2.45, "lower_mark_eV": -3.5, "upper_mark_eV": -1.0}, "Zr 4d": {"electrons_per_atom": 1.7, "centre_eV": -2.93, "lower_mark_eV": -3.8, "upper_mark_eV": -1.3}, "O 2p": {"electrons_per_atom": 4.9, "centre_eV": -1.82, "lower_mark_eV": -3.4, "upper_mark_eV": -0.4}}, "shares_within_0.3_eV_of_the_valence_band_top_percent": {"O 2p": 96, "Sm 5d": 1, "Zr 4d": 1, "the rest": 2}, "shares_within_0.3_eV_of_the_conduction_band_bottom_percent": {"Zr 4d": 57, "O 2p": 21, "Sm 5d": 1, "the rest": 22}, "shares_of_the_highest_filled_state_percent": {"O 2p": 98, "Sm 5d": 1, "the rest": 2}, "shares_of_the_lowest_empty_state_percent": {"Zr 4d": 54, "O 2p": 18, "Sm 5d": 1, "the rest": 27}}, "ground_state": {"method": "r²SCAN", "program": "our DFT code", "energy_above_hull_meV_per_atom": 0, "magnetic_order_without_4f_moments": "none"}, "notes_on_the_results": {"notes": ["The remaining notes are on the crystal's structure and ground state.", "Learned potentials relaxed some other structures of this formula and put them higher, and DFT didn't calculate them, so one may still be lower."]}, "run_times": {"this_property": ["Our DFT code, r²SCAN single point with density of states (22 atoms, 4×4×4 k-mesh, 9×9×9 k-mesh for the density of states): 11 s on 16 vCPUs (AMD EPYC)."]}}